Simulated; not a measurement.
{"formula": "Y3Ni7B2", "space_group": "R-3m", "property": "Bader charges", "method": {"name": "r²SCAN, with Bader's analysis of the density", "program": "our DFT code", "known_error": "In our tests on over 100 crystals, our DFT code's and VASP's mean charges of an element differed by 0.01 e in the median, and by about 0.3 e at most, in perchlorates, where our DFT code's match a calculation with all the electrons."}, "notes": ["Sites are numbered by element in the order of the structure's list, and are given only where an element's atoms differ by 0.05 e or more.", "A Bader charge is not an oxidation state: in a salt it's usually smaller, and in an alloy it also counts how the atoms share the space.", "Our own script averages the atoms' charges, and gives any maximum of the density on a bond between two like atoms of a non-metal or metalloid to those atoms.", "Electrons between the atoms, as in an electride, count as an atom's unless the density has a maximum there."], "caution": "The crystal's structure or ground state is in some doubt; see the notes after the results.", "values": {"mean_charges_e": {"Y": 1.54, "Ni": -0.56, "B": -0.36}, "charges_of_unlike_sites_e": {"Y1": 1.65, "Y2": 1.49, "Ni1": -0.76, "Ni2": -0.52}, "mean_basin_volumes_Å3": {"Y": 14.3, "Ni": 14.0, "B": 8.2}}, "structure": {"cell": {"a": 5.063, "c": 21.292}, "sites": [["Y", "3a", 0, 0, 0], ["Y", "6c", 0, 0, 0.1447], ["Ni", "3b", 0, 0, 0.5], ["Ni", "18h", 0.1646, 0.8354, 0.4001], ["B", "6c", 0, 0, 0.3315]], "relaxed_in": "r²SCAN", "starting_structure": "a guess, made by putting other elements into a structure that a learned potential had relaxed, and scaling its cell"}, "ground_state": {"method": "r²SCAN", "program": "our DFT code", "energy_above_hull_meV_per_atom": 9, "magnetic_order": "none"}, "notes_on_the_results": {"notes": ["The remaining notes are on the crystal's structure and ground state.", "The crystal lies 9 meV per atom above another structure of this formula, one from the Materials Project in space group P6_3/mmc."]}, "run_times": {"this_property": ["Our DFT code, r²SCAN single point with Bader charges (12 atoms, 675 k-points): 38 s on 4 vCPUs (AMD EPYC)."]}}